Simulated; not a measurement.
{"formula": "CsGaS3", "space_group": "P2_1/c", "property": "infrared spectrum", "method": {"name": "r²SCAN+rVV10, from the harmonic vibrations at Γ and the Born charges, with the response to a field in r²SCAN", "program": "dft", "known_error": "In our tests of r²SCAN on 200 measured infrared and Raman lines of 41 crystals, half of the frequencies were within 1.6% and nine in ten within 7%, soft ones worst, but no intensity was compared with a measurement."}, "notes": ["By symmetry, the optical modes are 15Ag + 15Bg, seen in Raman spectra alone; and 14Au + 13Bu, seen in infrared spectra alone.", "Only a few kinds of bond are examined in naming a mode's motion, so it may also stretch others.", "The lines are at their harmonic, transverse frequencies. Stability away from Γ wasn't calculated. Intensities are areas, averaged over directions and for a mole of the formula as it's written. A relative one has the largest as 100, and is null where symmetry forbids the line. Brackets give the direction of the field that is absorbed. Only the main shares of the kinetic energy are given.", "The remaining notes are on the crystal's structure and ground state.", "The gap in r²SCAN+rVV10 is typically 20 to 30% too narrow, by our tests."], "caution": "Some of these results are doubtful; see the notes after them.", "structure": {"cell": {"a": 7.489, "b": 12.443, "c": 6.373, "beta": 107.95}, "sites": [["Cs", "4e", 0.2444, 0.0829, 0.2112], ["Ga", "4e", 0.3136, 0.7278, 0.3623], ["S", "4e", 0.0554, 0.6733, 0.8678], ["S", "4e", 0.1977, 0.5818, 0.1453], ["S", "4e", 0.4882, 0.6724, 0.6992]], "relaxed_in": "r²SCAN+rVV10", "starting_structure": "a calculated one from the Materials Project"}, "values": {"infrared_active_lines": 27, "strongest_line_cm-1": 318, "its_intensity_km_per_mol": 134, "total_intensity_km_per_mol": 727, "highest_polar_longitudinal_frequency_cm-1": 490, "lines": [{"frequency_cm-1": 31, "symmetry": "Au (∥ b)", "relative_intensity": 0, "raman_active": false, "kinetic_energy": "Cs 90%"}, {"frequency_cm-1": 33, "symmetry": "Ag", "relative_intensity": null, "raman_active": true, "kinetic_energy": "S 51%, Ga 43%"}, {"frequency_cm-1": 38, "symmetry": "Ag", "relative_intensity": null, "raman_active": true, "kinetic_energy": "Cs 83%"}, {"frequency_cm-1": 40, "symmetry": "Bg", "relative_intensity": null, "raman_active": true, "kinetic_energy": "Cs 97%"}, {"frequency_cm-1": 40, "symmetry": "Ag", "relative_intensity": null, "raman_active": true, "kinetic_energy": "Cs 59%, S 22%, Ga 20%"}, {"frequency_cm-1": 43, "symmetry": "Bu (⊥ b)", "relative_intensity": 14, "raman_active": false, "kinetic_energy": "Cs 56%, S 24%, Ga 20%"}, {"frequency_cm-1": 43, "symmetry": "Au (∥ b)", "relative_intensity": 0, "raman_active": false, "kinetic_energy": "Cs 89%"}, {"frequency_cm-1": 45, "symmetry": "Bg", "relative_intensity": null, "raman_active": true, "kinetic_energy": "Cs 89%"}, {"frequency_cm-1": 53, "symmetry": "Ag", "relative_intensity": null, "raman_active": true, "kinetic_energy": "Cs 85%"}, {"frequency_cm-1": 60, "symmetry": "Bg", "relative_intensity": null, "raman_active": true, "kinetic_energy": "Cs 95%"}, {"frequency_cm-1": 64, "symmetry": "Bu (⊥ b)", "relative_intensity": 11, "raman_active": false, "kinetic_energy": "Cs 71%, S 15%"}, {"frequency_cm-1": 71, "symmetry": "Au (∥ b)", "relative_intensity": 13, "raman_active": false, "kinetic_energy": "Cs 54%, S 34%"}, {"frequency_cm-1": 71, "symmetry": "Bg", "relative_intensity": null, "raman_active": true, "kinetic_energy": "S 51%, Ga 45%"}, {"frequency_cm-1": 72, "symmetry": "Bu (⊥ b)", "relative_intensity": 6, "raman_active": false, "kinetic_energy": "Cs 80%"}, {"frequency_cm-1": 72, "symmetry": "Bg", "relative_intensity": null, "raman_active": true, "kinetic_energy": "S 83%"}, {"frequency_cm-1": 73, "symmetry": "Ag", "relative_intensity": null, "raman_active": true, "kinetic_energy": "Cs 61%, S 23%, Ga 16%"}, {"frequency_cm-1": 76, "symmetry": "Au (∥ b)", "relative_intensity": 3, "raman_active": false, "kinetic_energy": "S 59%, Ga 23%, Cs 18%"}, {"frequency_cm-1": 93, "symmetry": "Au (∥ b)", "relative_intensity": 0, "raman_active": false, "kinetic_energy": "S 78%, Ga 21%"}, {"frequency_cm-1": 94, "symmetry": "Bg", "relative_intensity": null, "raman_active": true, "kinetic_energy": "S 65%, Ga 25%"}, {"frequency_cm-1": 98, "symmetry": "Bu (⊥ b)", "relative_intensity": 0, "raman_active": false, "kinetic_energy": "Ga 49%, S 49%"}, {"frequency_cm-1": 102, "symmetry": "Ag", "relative_intensity": null, "raman_active": true, "kinetic_energy": "Ga 53%, S 47%"}, {"frequency_cm-1": 129, "symmetry": "Ag", "relative_intensity": null, "raman_active": true, "kinetic_energy": "S 92%"}, {"frequency_cm-1": 130, "symmetry": "Bu (⊥ b)", "relative_intensity": 3, "raman_active": false, "kinetic_energy": "S 94%"}, {"frequency_cm-1": 138, "symmetry": "Bg", "relative_intensity": null, "raman_active": true, "kinetic_energy": "S 59%, Ga 40%"}, {"frequency_cm-1": 139, "symmetry": "Au (∥ b)", "relative_intensity": 0, "raman_active": false, "kinetic_energy": "S 61%, Ga 39%"}, {"frequency_cm-1": 140, "symmetry": "Bu (⊥ b)", "relative_intensity": 12, "raman_active": false, "kinetic_energy": "S 82%, Ga 17%"}, {"frequency_cm-1": 141, "symmetry": "Ag", "relative_intensity": null, "raman_active": true, "kinetic_energy": "S 83%, Ga 16%"}, {"frequency_cm-1": 157, "symmetry": "Au (∥ b)", "relative_intensity": 6, "raman_active": false, "kinetic_energy": "S 94%"}, {"frequency_cm-1": 158, "symmetry": "Bg", "relative_intensity": null, "raman_active": true, "kinetic_energy": "S 95%"}, {"frequency_cm-1": 164, "symmetry": "Ag", "relative_intensity": null, "raman_active": true, "kinetic_energy": "S 86%"}, {"frequency_cm-1": 166, "symmetry": "Bu (⊥ b)", "relative_intensity": 12, "raman_active": false, "kinetic_energy": "S 87%"}, {"frequency_cm-1": 174, "symmetry": "Au (∥ b)", "relative_intensity": 21, "raman_active": false, "kinetic_energy": "S 84%, Ga 15%"}, {"frequency_cm-1": 180, "symmetry": "Bg", "relative_intensity": null, "raman_active": true, "kinetic_energy": "S 87%"}, {"frequency_cm-1": 181, "symmetry": "Bu (⊥ b)", "relative_intensity": 43, "raman_active": false, "kinetic_energy": "S 70%, Ga 30%"}, {"frequency_cm-1": 181, "symmetry": "Ag", "relative_intensity": null, "raman_active": true, "kinetic_energy": "S 71%, Ga 28%"}, {"frequency_cm-1": 185, "symmetry": "Au (∥ b)", "relative_intensity": 0, "raman_active": false, "kinetic_energy": "Ga 61%, S 38%"}, {"frequency_cm-1": 187, "symmetry": "Bg", "relative_intensity": null, "raman_active": true, "kinetic_energy": "Ga 57%, S 43%"}, {"frequency_cm-1": 309, "symmetry": "Bu (⊥ b)", "relative_intensity": 86, "raman_active": false, "kinetic_energy": "S 83%, Ga 17%"}, {"frequency_cm-1": 312, "symmetry": "Ag", "relative_intensity": null, "raman_active": true, "kinetic_energy": "S 81%, Ga 19%"}, {"frequency_cm-1": 318, "symmetry": "Bu (⊥ b)", "relative_intensity": 100, "raman_active": false, "kinetic_energy": "S 84%, Ga 16%"}, {"frequency_cm-1": 319, "symmetry": "Ag", "relative_intensity": null, "raman_active": true, "kinetic_energy": "S 87%"}, {"frequency_cm-1": 321, "symmetry": "Au (∥ b)", "relative_intensity": 3, "raman_active": false, "kinetic_energy": "S 89%"}, {"frequency_cm-1": 321, "symmetry": "Bg", "relative_intensity": null, "raman_active": true, "kinetic_energy": "S 93%"}, {"frequency_cm-1": 331, "symmetry": "Au (∥ b)", "relative_intensity": 4, "raman_active": false, "kinetic_energy": "S 78%, Ga 22%"}, {"frequency_cm-1": 334, "symmetry": "Bg", "relative_intensity": null, "raman_active": true, "kinetic_energy": "S 78%, Ga 22%"}, {"frequency_cm-1": 338, "symmetry": "Ag", "relative_intensity": null, "raman_active": true, "kinetic_energy": "S 78%, Ga 22%"}, {"frequency_cm-1": 339, "symmetry": "Bu (⊥ b)", "relative_intensity": 34, "raman_active": false, "kinetic_energy": "S 78%, Ga 22%"}, {"frequency_cm-1": 344, "symmetry": "Au (∥ b)", "relative_intensity": 58, "raman_active": false, "kinetic_energy": "S 67%, Ga 33%"}, {"frequency_cm-1": 355, "symmetry": "Bg", "relative_intensity": null, "raman_active": true, "kinetic_energy": "S 67%, Ga 33%"}, {"frequency_cm-1": 358, "symmetry": "Bu (⊥ b)", "relative_intensity": 96, "raman_active": false, "kinetic_energy": "S 61%, Ga 39%"}, {"frequency_cm-1": 361, "symmetry": "Ag", "relative_intensity": null, "raman_active": true, "kinetic_energy": "S 61%, Ga 39%"}, {"frequency_cm-1": 372, "symmetry": "Au (∥ b)", "relative_intensity": 15, "raman_active": false, "kinetic_energy": "S 68%, Ga 32%"}, {"frequency_cm-1": 376, "symmetry": "Bg", "relative_intensity": null, "raman_active": true, "kinetic_energy": "S 66%, Ga 34%"}, {"frequency_cm-1": 488, "symmetry": "Ag", "relative_intensity": null, "raman_active": true, "kinetic_energy": "S 100%", "motion": "stretches S–S"}, {"frequency_cm-1": 488, "symmetry": "Bu (⊥ b)", "relative_intensity": 0, "raman_active": false, "kinetic_energy": "S 100%", "motion": "stretches S–S"}, {"frequency_cm-1": 490, "symmetry": "Bg", "relative_intensity": null, "raman_active": true, "kinetic_energy": "S 100%", "motion": "stretches S–S"}, {"frequency_cm-1": 490, "symmetry": "Au (∥ b)", "relative_intensity": 0, "raman_active": false, "kinetic_energy": "S 100%", "motion": "stretches S–S"}]}, "ground_state": {"method": "r²SCAN+rVV10", "program": "dft", "energy_above_hull_meV_per_atom": 13, "magnetic_order": "none"}, "notes_on_the_results": {"notes": ["The second strongest line, at 358 cm⁻¹, is 96% as strong as the strongest, so a small error could make them change places.", "The Born charges, as means over directions and each element's atoms, are 1.41 for Cs, 2.14 for Ga and −1.18 for S. A line's dipole needn't follow from the mean Born charges, since their principal values run from 1.59 to 3.13 for Ga and from −2.50 to −0.56 for S."]}, "run_times": {"this_property": ["r²SCAN+rVV10 finite-difference Γ-point phonons with their ground state (20 atoms, 40 k-points): 2.9 min on 16 vCPUs (AMD EPYC).", "r²SCAN DFPT permittivity and Born charges with their ground state (20 atoms, 40 k-points, further k-points of its own for the field's response): 30 s on 16 vCPUs (AMD EPYC).", "Together these used 54 vCPU-minutes."]}}